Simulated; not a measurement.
{"formula": "AgBiGeTe3", "space_group": "Imm2", "property": "electric field gradients and quadrupole couplings", "method": {"name": "r²SCAN+rVV10", "program": "dft", "known_error": "In our tests on 74 crystals, 83 quadrupole couplings of various elements lay typically 10% from the measured ones, and within 25% four times in five, though small ones can be far off."}, "notes": ["The gradients are for atoms at rest. Vzz is the tensor's principal value of largest size. A coupling is the size of eQVzz/h, for the isotope's tabulated quadrupole moment Q (Stone, IAEA, INDC(NDS)-0833, 2021, and for Bi arXiv:2503.19488). A site's number counts its element's sites in the structure's order. The gradients are calculated with harder PAW data than usual, which can change the gradients at elements other than Bi by about a tenth.", "Spin–orbit coupling is left out, which can move the gradients at and beside Bi and Te. In our tests it moved some heavy elements' by next to nothing, and Bi's in Bi₂Se₃ by over half.", "The remaining notes are on the crystal's structure and ground state.", "r²SCAN+rVV10 puts Cu's and Ag's filled d levels too high, so such a compound's gap is typically 0.6 to 1.1 eV too narrow, and can close."], "caution": "Some of these results are doubtful; see the notes after them.", "structure": {"cell": {"a": 4.314, "b": 6.062, "c": 12.947}, "sites": [["Ag", "2a", 0, 0, 0], ["Bi", "2a", 0, 0, 0.3374], ["Ge", "2a", 0, 0, 0.6757], ["Te", "2b", 0, 0.5, 0.016], ["Te", "2b", 0, 0.5, 0.3364], ["Te", "2b", 0, 0.5, 0.6652]], "relaxed_in": "r²SCAN+rVV10", "starting_structure": "a calculated one from the Materials Project"}, "values": {"sites": {"Ag": {"Vzz_1e21_V_per_m2": -1.97, "asymmetry": 0.11}, "Bi": {"Vzz_1e21_V_per_m2": 3.9, "asymmetry": 0.52, "Vzz_axis": "along b (towards a neighbouring Te)", "isotope": "209Bi", "quadrupole_coupling_size_MHz": 39.8, "highest_NQR_line_MHz": 6.48}, "Ge": {"Vzz_1e21_V_per_m2": 1.36, "asymmetry": 0.01, "isotope": "73Ge", "quadrupole_coupling_size_MHz": 6.44, "highest_NQR_line_MHz": 1.07}, "Te1": {"Vzz_1e21_V_per_m2": -15.6, "asymmetry": 0.23}, "Te2": {"Vzz_1e21_V_per_m2": 17.9, "asymmetry": 0.24}, "Te3": {"Vzz_1e21_V_per_m2": 4.23, "asymmetry": 0.81}}}, "ground_state": {"method": "r²SCAN+rVV10", "program": "dft", "energy_above_hull_meV_per_atom": 63, "magnetic_order": "none"}, "notes_on_the_results": {"notes": ["At Bi, a coarser mesh of k-points changes the gradient by 19%.", "By Löwdin's projections, Bi's p orbital along the axis of Vzz holds 0.85 electrons, and the two across it 0.89 each on average. These counts move charge from anions to cations, so they compare only between sites with like neighbours, and to about 0.03 electron. In our tests an imbalance of under 0.2 electron followed the gradient poorly.", "At Ag, Ge, Te1, Te2 and Te3, a coarser mesh of k-points may change the gradient by up to a quarter, or by 0.04 × 10²¹ V/m² where it is small.", "Where the asymmetry is near 1, Vzz's sign and axis say little.", "The remaining notes are on the crystal's structure and ground state.", "Spin–orbit coupling takes the ground state's density of states at the Fermi level from 0.03 to 0.06 per eV per atom."]}, "run_times": {"this_property": ["r²SCAN+rVV10 single point with electric field gradients, 2 runs (6 atoms, 800 eV cutoff): 43 s (1,125 k-points) and 79 s (2,560 k-points) on 16 vCPUs (AMD EPYC).", "r²SCAN+rVV10 single point (6 atoms, 540 k-points): 43 s on 4 vCPUs (AMD EPYC).", "Together these used 35 vCPU-minutes."]}}